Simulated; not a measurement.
{"formula": "Li2PaPuO6", "space_group": "R-3", "property": "magnetic ground state among collinear orders", "method": {"name": "r²SCAN", "program": "dft", "known_error": "On compounds of Ce, Yb and the actinides in our tests, it told rightly whether a magnet has a net moment or is an antiferromagnet in 29 of 41, and gave moments to 30 of 43 that have no magnetic order."}, "notes": ["The moments are spins alone, and a site's is that within a sphere whose radius is about 0.4 of its atom's shortest bond.", "The values with spin–orbit coupling rest on a further run, with no atom moved and the spins started along c. All the others leave it out. A small change in an actinide's spin doesn't show that the coupling matters little.", "Few compounds of Pa have been made, so a missing competing phase is likelier than usual.", "A partly filled 5f shell has several states in r²SCAN, and a calculation can end in one that is up to 0.1 eV per atom above the lowest, with another gap and another ranking of the magnetic orders.", "The moments on plutonium are the spins alone, without the orbital moment, which opposes the spin and is usually as large or larger. The real moments on plutonium, and their order, may be quite different, or they may vanish.", "r²SCAN puts the filled 5f levels of plutonium too high and the empty ones too low, so the real gap may be much wider than r²SCAN's, as it was by 1.5 to 2 eV in our tests of three dioxides."], "caution": "Some of these results are doubtful; see the notes after them.", "structure": {"cell": {"a": 5.393, "c": 15.272}, "sites": [["Li", "6c", 0, 0, 0.2191], ["Pa", "3a", 0, 0, 0], ["Pu", "3b", 0, 0, 0.5], ["O", "18f", 0.0055, 0.3566, 0.7545]], "relaxed_in": "r²SCAN", "starting_structure": "a calculated one from the Alexandria database"}, "values": {"magnetic_order": "ferromagnetic", "kind_of_order_is_decided_in_this_method": true, "net_moment_μB_per_formula_unit": 3.0, "magnetisation_T": 0.27, "site_moments_μB": {"Pu": 2.73}, "with_spin_orbit": {"sizes_of_spin_moments_μB": {"Pu": 2.56}, "net_spin_moment_μB_per_formula_unit": 2.84}, "without_it_on_the_same_k_points": {"sizes_of_spin_moments_μB": {"Pu": 2.73}, "net_spin_moment_μB_per_formula_unit": 3.0}, "list_of_orders": [{"order": "spins opposed in 2/3 of the Pu–Pu pairs at 5.39 Å and 1/3 at 5.98 Å", "energy_meV_per_magnetic_atom": -408}, {"order": "spins opposed in 2/3 of the Pu–Pu pairs at 5.39 Å and 2/3 at 5.98 Å", "energy_meV_per_magnetic_atom": -408}, {"order": "parallel spins", "energy_meV_per_magnetic_atom": 0}, {"order": "spins opposed in none of the Pu–Pu pairs at 5.39 Å and all at 5.98 Å", "energy_meV_per_magnetic_atom": 13.2}]}, "ground_state": {"method": "r²SCAN", "program": "dft", "energy_above_hull_meV_per_atom": 63}, "notes_on_the_results": {"notes": ["By their coarse meshes of k-points, the list's energies can be several meV off.", "This is the lowest state found from seven collinear starts. The list's distances and energies, per Pu, are from rougher runs with fewer k-points, on the structure relaxed from parallel spins. With the two compared states relaxed and with the full k-points, the best other state lies 1.4 meV per Pu higher. The list leaves out the state without moments, which lies at +1585. In the list, the states at 0 and +13.2 are metals.", "The list's differences are far larger than the final runs', so its states probably have other fillings of the orbitals, and those differences aren't couplings of the spins."]}}